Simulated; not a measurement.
{"material": "amorphous Al₆₂Y₃₁La₇ oxide", "family": "amorphous high-κ oxides", "design": {"base": "Al", "second": "Y", "second_percent": 31, "third": "La", "third_percent": 7, "fourth": null, "fourth_percent": 0, "nitrogen": 0}, "nominal_atomic_percent": {"Al": 24.8, "La": 2.8, "O": 60.0, "Y": 12.4}, "method": "One cell of this glass, which learned potentials quenched from the melt and DFT then relaxed. One cell's values scatter about the glass's. Springs kept the hot anions from pairing. So fast a quench leaves more disorder than a real glass has, and the composition may really crystallise or unmix. VASP then calculated the cells in r²SCAN+rVV10 at one k-point, without spin. A cell counts as relaxed if no force is over 0.15 eV/Å. A learned potential proposes how the ions follow a strain or a field, and directions in which it slides are pinned. That can leave one cell's modulus a fifth too high. The moduli are Voigt's averages, an upper bound. Neighbours are counted within 1.32 times the cation's usual distance to its three nearest anions, and their means are over the cations. The mean bond length averages each kind of bond's median. The formation energy is from the elements' crystals and molecules, whose runs had their own cutoff and k-meshes, with no correction. The electrons' responses are plain r²SCAN's. The spectrum is of independent electrons on a finer mesh, with the empty bands raised by HSE06's shift. Tauc's line is fitted where α is 30,000 to 200,000 per cm, and no gap is given where it ends well below the cells' lowest transitions. The index is at 633 nm, from ε∞ in a finite field, with that spectrum's dispersion.", "check_against_measurements": {"summary": "Against measurements on dense films and bulk glasses of oxides and oxynitrides, this method's mean error, and its root-mean-square error in a change, were: density 1% low and 5% (45 cases); Young's modulus 18% low and 21% (29 cases); index 1% high and 3% (34 cases); dielectric constant κ 3% low and 37% (76 cases); Tauc gap 13% low and 23% (31 cases, and 1 with no value). Over amorphous materials of all sorts, they were 1% high and 2% for 50 bond lengths, and 1% high and 13% for 53 coordination numbers. No formation energy or thermal conductivity was compared.", "properties": {"density": {"bar": "met", "least_change_taken_as_resolved": "12%"}, "Young's modulus": {"bar": "missed, with an error in a change of 21% (23% among films), against a bar of 11% and 64% for predicting no change", "least_change_taken_as_resolved": "26%"}, "refractive index": {"bar": "missed, with an error in a change of 4.1% among films, against a bar of 3.5% and 19% for predicting no change", "least_change_taken_as_resolved": "7%"}, "dielectric constant κ": {"bar": "missed, with an error in a change of 37% (45% among films), against a bar of 15% and 90% for predicting no change", "least_change_taken_as_resolved": "57%"}, "Tauc gap": {"bar": "missed, with an error in a change of 23%, against a bar of 9% and 39% for predicting no change", "least_change_taken_as_resolved": "26%"}, "mean bond length": {"bar": "missed, with an error in a change of 2.7% among films, against a bar of 2% and 22% for predicting no change", "least_change_taken_as_resolved": "4%"}, "mean coordination number": {"bar": "missed, with an error in a change of 13% (15% among films), against a bar of 10% and 69% for predicting no change", "least_change_taken_as_resolved": "17%"}}}, "atoms_in_the_cell": {"Al": 24, "La": 3, "O": 60, "Y": 13}, "density_g_per_cm3": 4.165, "youngs_modulus_gpa": 130.599, "mean_coordination": 5.3, "mean_bond_length_angstrom": 2.072, "formation_energy_ev_per_atom": -3.472, "static_dielectric_constant": 12.556, "refractive_index": 1.811, "tauc_gap_ev": 5.835, "bulk_modulus_gpa": 112.403, "shear_modulus_gpa": 49.986, "electronic_dielectric_constant": 3.215, "hse06_gap_between_levels_at_gamma_ev": 5.315, "failures": [], "structure_from_the_learned_potential": {"cubic_cell_side_angstrom": 10.838, "positions_angstrom": {"Al": [[6.962, 1.922, 5.199], [3.023, 5.421, 1.347], [0.262, 9.795, 9.778], [5.371, 4.637, 6.09], [4.915, 10.26, 1.716], [3.989, 8.495, 10.201], [8.073, 9.516, 2.729], [5.962, 7.369, 1.818], [9.193, 8.5, 8.327], [9.792, 4.575, 5.978], [6.545, 6.43, 9.861], [9.382, 3.346, 1.563], [1.916, 10.8, 1.229], [7.304, 10.638, 6.972], [5.25, 10.339, 4.485], [9.997, 9.7, 5.382], [1.047, 7.236, 10.294], [4.22, 3.185, 10.667], [7.946, 6.012, 7.774], [9.956, 1.917, 4.365], [7.235, 1.227, 2.47], [1.169, 8.08, 2.1], [1.608, 1.277, 9.39], [1.103, 2.866, 1.815]], "La": [[0.158, 5.59, 3.347], [1.12, 7.212, 6.87], [6.391, 4.451, 2.55]], "O": [[4.438, 6.15, 2.08], [0.101, 8.179, 8.795], [9.102, 4.614, 7.605], [7.871, 2.532, 1.342], [7.996, 7.316, 9.238], [9.084, 7.214, 6.982], [0.795, 0.489, 10.786], [6.017, 2.171, 3.554], [3.111, 1.934, 9.987], [8.888, 5.406, 4.747], [8.283, 1.669, 3.995], [9.194, 9.902, 7.012], [8.09, 1.4, 6.613], [9.305, 9.84, 9.653], [10.3, 2.887, 5.802], [4.038, 4.105, 7.131], [6.82, 8.97, 6.535], [2.615, 7.535, 9.527], [4.654, 4.668, 4.463], [6.071, 0.502, 0.859], [0.773, 8.787, 0.337], [3.478, 10.336, 0.5], [1.488, 5.152, 8.2], [3.376, 4.715, 10.591], [0.627, 5.179, 5.66], [0.987, 10.758, 8.407], [0.988, 2.501, 8.256], [6.583, 3.385, 6.113], [4.086, 0.117, 3.233], [10.332, 7.513, 2.346], [2.123, 4.2, 2.364], [3.475, 6.812, 6.559], [5.096, 7.207, 9.343], [6.907, 5.032, 8.905], [10.673, 0.455, 4.991], [4.977, 8.57, 0.967], [5.573, 2.71, 9.657], [8.809, 9.094, 4.265], [1.938, 7.182, 3.577], [5.992, 0.48, 5.732], [10.562, 6.049, 10.311], [6.416, 6.122, 6.575], [1.809, 6.664, 1.062], [0.733, 8.986, 5.519], [6.858, 0.336, 8.663], [8.965, 4.987, 1.895], [2.102, 1.507, 2.094], [6.419, 10.168, 3.15], [10.827, 3.248, 0.506], [2.524, 1.863, 5.11], [4.683, 3.276, 1.508], [4.123, 9.157, 5.17], [8.578, 0.089, 1.863], [7.583, 8.251, 1.681], [1.56, 9.748, 2.599], [10.51, 2.838, 2.941], [4.268, 9.608, 8.827], [6.133, 7.145, 3.605], [9.12, 2.191, 9.194], [6.698, 6.116, 0.713]], "Y": [[8.212, 0.621, 10.562], [4.925, 8.34, 7.211], [8.99, 6.866, 0.758], [3.934, 6.852, 4.245], [4.925, 0.581, 9.753], [3.552, 5.618, 8.632], [10.151, 1.172, 7.41], [2.085, 10.508, 4.566], [7.225, 2.908, 8.242], [7.734, 7.312, 5.116], [1.988, 3.504, 6.517], [10.66, 4.159, 9.286], [3.78, 2.457, 3.366]]}}, "structure_relaxed_by_dft": {"cubic_cell_side_angstrom": 10.823, "positions_angstrom": {"Al": [[6.956, 1.921, 5.185], [3.024, 5.414, 1.35], [0.256, 9.78, 9.768], [5.36, 4.625, 6.077], [4.9, 10.249, 1.708], [3.966, 8.501, 10.191], [8.07, 9.5, 2.72], [5.942, 7.348, 1.816], [9.174, 8.488, 8.31], [9.762, 4.57, 5.967], [6.532, 6.429, 9.85], [9.375, 3.335, 1.563], [1.906, 10.78, 1.227], [7.296, 10.628, 6.958], [5.253, 10.318, 4.479], [9.987, 9.69, 5.374], [1.047, 7.221, 10.274], [4.223, 3.179, 10.667], [7.922, 6.008, 7.755], [9.947, 1.92, 4.362], [7.219, 1.216, 2.462], [1.166, 8.063, 2.092], [1.603, 1.277, 9.39], [1.11, 2.854, 1.817]], "La": [[0.155, 5.579, 3.337], [1.137, 7.207, 6.878], [6.406, 4.441, 2.565]], "O": [[4.438, 6.147, 2.077], [0.091, 8.164, 8.788], [9.077, 4.61, 7.593], [7.86, 2.529, 1.345], [7.976, 7.312, 9.211], [9.072, 7.201, 6.964], [0.775, 0.49, 10.781], [6.007, 2.164, 3.555], [3.103, 1.93, 9.998], [8.853, 5.387, 4.725], [8.276, 1.674, 3.981], [9.179, 9.888, 6.996], [8.087, 1.4, 6.593], [9.285, 9.832, 9.628], [10.29, 2.887, 5.801], [4.047, 4.079, 7.132], [6.813, 8.963, 6.511], [2.607, 7.524, 9.494], [4.626, 4.644, 4.458], [6.056, 0.51, 0.866], [0.773, 8.773, 0.335], [3.46, 10.307, 0.485], [1.504, 5.135, 8.19], [3.374, 4.706, 10.581], [0.606, 5.19, 5.656], [1.001, 10.738, 8.406], [0.991, 2.493, 8.25], [6.589, 3.394, 6.084], [4.086, 0.107, 3.226], [10.31, 7.502, 2.349], [2.124, 4.195, 2.364], [3.478, 6.785, 6.552], [5.085, 7.216, 9.346], [6.87, 5.033, 8.881], [10.662, 0.454, 4.977], [4.964, 8.562, 0.974], [5.567, 2.705, 9.646], [8.802, 9.084, 4.259], [1.935, 7.163, 3.565], [5.979, 0.487, 5.726], [10.548, 6.036, 10.298], [6.388, 6.122, 6.558], [1.813, 6.657, 1.054], [0.735, 8.969, 5.518], [6.857, 0.343, 8.647], [8.954, 4.979, 1.883], [2.104, 1.494, 2.104], [6.429, 10.172, 3.148], [10.819, 3.241, 0.508], [2.516, 1.861, 5.117], [4.688, 3.28, 1.518], [4.129, 9.128, 5.154], [8.577, 0.085, 1.851], [7.561, 8.239, 1.676], [1.559, 9.722, 2.592], [10.505, 2.841, 2.944], [4.249, 9.602, 8.802], [6.135, 7.117, 3.6], [9.109, 2.203, 9.182], [6.692, 6.101, 0.713]], "Y": [[8.203, 0.631, 10.547], [4.92, 8.328, 7.2], [8.977, 6.864, 0.756], [3.93, 6.838, 4.247], [4.923, 0.582, 9.725], [3.578, 5.607, 8.621], [10.137, 1.172, 7.408], [2.085, 10.494, 4.555], [7.21, 2.908, 8.222], [7.725, 7.302, 5.103], [1.985, 3.51, 6.514], [10.639, 4.152, 9.276], [3.779, 2.467, 3.381]]}}, "run_times": ["melt and quench on the learned potential PET-MAD-S 1.6 (with VASP's single points, to correct its pressure), 6 runs (100 atoms): 3,637 to 3,896 s each on 4 vCPUs (Intel Xeon).", "r²SCAN+rVV10 relaxation in VASP, 6 runs (100 atoms): 393 to 967 s each on 16 vCPUs (AMD EPYC, Intel Xeon).", "r²SCAN response to a field in VASP, 4 runs (100 atoms): 1,977 to 4,659 s each on 16 vCPUs (AMD EPYC).", "r²SCAN+rVV10 force constants in VASP, 4 runs (100 atoms): 473 to 756 s each on 16 vCPUs (AMD EPYC, Intel Xeon).", "r²SCAN+rVV10 elastic constants in VASP, 6 runs (100 atoms): 821 to 1,108 s each on 16 vCPUs (AMD EPYC, Intel Xeon).", "HSE06 levels in VASP, 4 runs (100 atoms): 182 to 246 s each on 16 vCPUs (AMD EPYC).", "r²SCAN optical spectrum in VASP, 4 runs (100 atoms): 596 to 1,171 s each on 16 vCPUs (AMD EPYC, Intel Xeon)."]}